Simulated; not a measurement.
{"formula": "GdFeO3", "space_group": "Pnma", "property": "Bader charges", "method": {"name": "r²SCAN+U (U = 2.5 eV on Fe), with Bader's analysis of the density", "program": "our DFT code", "known_error": "In our tests on over 100 crystals, our DFT code's and VASP's mean charges of an element differed by 0.01 e in the median, and by about 0.3 e at most, in perchlorates, where our DFT code's match a calculation with all the electrons."}, "notes": ["A Bader charge is not an oxidation state: in a salt it's usually smaller, and in an alloy it also counts how the atoms share the space.", "Our own script averages the atoms' charges, and gives any maximum of the density on a bond between two like atoms of a non-metal or metalloid to those atoms.", "The remaining notes are on the crystal's structure and ground state.", "In our tests on oxides, the gap in r²SCAN with a U missed measured ones by 0.5 eV on average, and was about as often too wide as too narrow.", "r²SCAN+U can choose the wrong magnetic order, or give one to a crystal that really has none."], "caution": "The crystal's structure or ground state is in some doubt; see the notes after the results.", "values": {"mean_charges_e": {"Gd": 2.16, "Fe": 1.89, "O": -1.35}, "mean_basin_volumes_Å3": {"Gd": 13.9, "Fe": 7.3, "O": 12.1}}, "structure": {"cell": {"a": 5.619, "b": 7.684, "c": 5.347}, "sites": [["Gd", "4c", 0.0638, 0.25, 0.4831], ["Fe", "4a", 0, 0, 0], ["O", "4c", 0.4653, 0.25, 0.6039], ["O", "8d", 0.1987, 0.554, 0.6967]], "relaxed_in": "r²SCAN+U (U = 2.5 eV on Fe)", "starting_structure": "a measured one from the Crystallography Open Database"}, "ground_state": {"method": "r²SCAN+U", "program": "our DFT code", "energy_above_hull_meV_per_atom": 0, "magnetic_order": "antiferromagnetic", "kind_of_order_is_decided_in_this_method": false}, "notes_on_the_results": {"notes": ["The remaining notes are on the crystal's structure and ground state.", "Learned potentials relaxed some other structures of this formula and put them higher, and DFT didn't calculate them, so one may still be lower.", "The magnetic order is undecided, since the lowest states are too close to rank with confidence."]}, "run_times": {"this_property": ["Our DFT code, r²SCAN+U single point with Bader charges (20 atoms, 180 k-points, spin-polarised): 1.8 min on 16 vCPUs (AMD EPYC)."]}}